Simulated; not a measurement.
{"formula": "Ba2MgSnTe5", "space_group": "Cmc2_1", "property": "effective masses", "method": {"name": "r²SCAN+rVV10 without spin–orbit coupling or phonons, as the bare bands' conductivity masses, averaged over each edge's carriers at 300 K", "program": "The DFT code and BoltzTraP2 26.3.1", "known_error": "Our tests don't cover masses that fail their checks, or that are from a gap under 0.1 eV."}, "caution": "Some of these results are doubtful; see the notes after them.", "values": {"electron_mass_mₑ": null, "hole_mass_mₑ": null}, "structure": {"cell": {"a": 4.453, "b": 21.295, "c": 13.623}, "sites": [["Ba", "4a", 0, 0.1249, 0], ["Ba", "4a", 0, 0.1272, 0.3769], ["Mg", "4a", 0, 0.2284, 0.7241], ["Sn", "4a", 0, 0.4329, 0.1375], ["Te", "4a", 0, 0.0356, 0.7571], ["Te", "4a", 0, 0.2913, 0.3568], ["Te", "4a", 0, 0.3113, 0.0696], ["Te", "4a", 0, 0.3566, 0.6895], ["Te", "4a", 0, 0.4959, 0.9615]], "relaxed_in": "r²SCAN+rVV10", "starting_structure": "a calculated one from the Alexandria database"}, "ground_state": {"method": "r²SCAN+rVV10", "program": "dft", "energy_above_hull_meV_per_atom": 38, "magnetic_order": "none"}, "notes_on_the_results": {"notes": ["Carrier masses, by BoltzTraP2 on the DFT code's bands in r²SCAN+rVV10 without spin–orbit coupling, whose gap is 0.09 eV. They are averaged over the carriers in all of a band edge's valleys at 300 K, with one relaxation time. Below, k is in the reciprocal axes of the conventional cell. The figures in these notes are only a guide, and aren't given as values.", "Electrons, whose edge lies at the zone-boundary point k = (0, 1, 0): 0.14 mₑ along a, 0.29 along c and 2.37 along b, with a harmonic mean of 0.28. Their density-of-states mass, with all bands and valleys, is 0.40 mₑ. At the edge's own wavevector, the next band lies 0.88 eV higher. Among the states within 0.1 eV of the edge, that vertical distance falls to about 0.71 eV.", "Holes, whose edge lies at Γ: 0.94 mₑ along a, 0.99 along c and 5.50 along b, with a harmonic mean of 1.33. Their density-of-states mass, with all bands and valleys, is 2.02 mₑ. At the edge's own wavevector, the next band lies 0.07 eV lower. Among the states within 0.1 eV of the edge, that vertical distance falls to zero.", "With a gap under 0.1 eV the masses are unsure, since a slight error in the levels could close it, or change a light mass greatly.", "The remaining notes are on the crystal's structure and ground state.", "In r²SCAN+rVV10, a gap as narrow as this crystal's is often half the real one, or less.", "Spin–orbit coupling takes the ground state's density of states at the Fermi level from 0.00 to 0.04 per eV per atom."]}, "run_times": {"this_property": ["r²SCAN+rVV10 single point with band energies, 6 runs (18 atoms, 40 k-points): from 23 s (bands at 26 k-points) to 1.8 min (bands at 320 k-points) on 16 vCPUs (AMD EPYC), summing to 6.7 min.", "BoltzTraP2, band interpolation and Boltzmann transport (18 atoms, 7 bands, 625 irreducible k-points): 8 s on 4 vCPUs (Intel Xeon).", "Together these used 1.8 vCPU-hours."]}}